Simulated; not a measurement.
{"formula": "YScO3", "space_group": "P6_3cm", "property": "piezoelectric response", "method": {"name": "r²SCAN, from the Berry phases and stresses of strained cells, the Born charges and the vibrations at Γ, at 0 K", "program": "dft", "known_error": "In our tests of r²SCAN on three crystals like wurtzite, d₃₃ was 2 to 20% from the measured one, and a soft crystal's coefficients, or those whose electrons' and atoms' parts largely cancel, can be much further off."}, "notes": ["The coefficients are the independent ones of one domain, in Voigt's notation, with x along a and y in the plane of a and b. e is for a held strain, and d for a free crystal.", "The remaining notes are on the crystal's structure and ground state.", "The gap in r²SCAN is typically 20 to 30% too narrow, by our tests."], "caution": "Some of these results are doubtful; see the notes after them.", "structure": {"cell": {"a": 6.168, "c": 12.178}, "sites": [["Y", "2a", 0, 0, 0], ["Y", "4b", "1/3", "2/3", 0.0382], ["Sc", "6c", 0.3337, 0, 0.2726], ["O", "2a", 0, 0, 0.2979], ["O", "4b", "1/3", "2/3", 0.2532], ["O", "6c", 0.3081, 0, 0.105], ["O", "6c", 0.3588, 0, 0.4392]], "relaxed_in": "r²SCAN", "starting_structure": "a calculated one from the Materials Project"}, "values": {"largest_longitudinal_e_C_per_m2": 0.38, "largest_longitudinal_d_pC_per_N": 1.5, "largest_shear_d_pC_per_N": 1.3, "size_of_hydrostatic_d_pC_per_N": 1.1, "largest_longitudinal_g_mV_m_per_N": 8.7, "largest_thickness_coupling_k2_percent": 0.3, "largest_shear_thickness_coupling_k2_percent": 0.1, "largest_clamped_film_e31f_C_per_m2": 0.14, "largest_harvesting_figure_GPa": 0.1, "e_C_per_m2": {"e15": 0.01, "e31": -0.1, "e33": -0.38}, "d_pC_per_N": {"d15": 0.2, "d31": 0.2, "d33": -1.5}, "elastic_constants_GPa": {"C11": 250, "C12": 125, "C13": 107, "C33": 280, "C44": 87.4}}, "ground_state": {"method": "r²SCAN", "program": "dft", "energy_above_hull_meV_per_atom": 24, "magnetic_order": "none"}, "notes_on_the_results": {"notes": ["The longitudinal e is largest in size along c, at −0.38 C/m². Of that, −0.05 comes from the electrons with the atoms held, and −0.33 from the atoms' shifts, to which the vibration at 214 cm⁻¹ (52% O and 44% Y, by kinetic energy) gives −0.36.", "A plate's most nearly longitudinal thickness vibration has a coupling k² of up to 0.3%, with the plate's normal along c. Along it, the static permittivity with the cell held is 19.0, and the stiffness against stretching is 280 GPa. A shear thickness vibration's k² is up to 0.1%, with the normal along any direction 35° from c. Its motion is along (x, y, z) = (0.83, 0.00, −0.56) if the normal lies between x and z, with an e of 0.11 C/m² in size and a stiffness at zero field of 80.0 GPa. The static permittivity along that normal is 17.0.", "In a film that its substrate holds in the plane, the transverse coefficient e₃₁,f, which is the charge on its faces for a stretch in the plane, is up to 0.14 C/m² in size, with the film's normal along any direction 57° from c. With that normal, e₃₁,f is −0.14 C/m² for a stretch along (x, y, z) = (−0.54, 0.00, 0.84) if the normal lies between x and z, against −0.02 for one across that. Of the −0.14, −0.04 comes from the electrons with the atoms held, and −0.10 from the atoms' shifts, to which the vibration at 393 cm⁻¹ (96% O, by kinetic energy) gives −0.14. The harvesting figure e₃₁,f²/ε is up to 0.1 GPa, with the normal along any direction 59° from c, where the film's relative permittivity is 14.8.", "In size, the largest longitudinal d is 1.5 pC/N, along c. The largest voltage coefficient g of a plate with electrodes on its faces, which is d over the free crystal's permittivity, both along its normal, is 8.7 mV m/N, along c. The largest shear coefficient of any cut is 1.3 pC/N in size, with the field along any direction 34° from c, and the shear in a plane that contains the field. The hydrostatic coefficient, which is the polarisation that an equal pressure on all sides gives, is 1.1 pC/N in size. For a field along the polar axis, in whichever sense gives the larger result, the least of the three principal strain coefficients is −0.2 pC/N. That is no further from zero than its error of 0.8 pC/N, so its sign isn't settled.", "The remaining notes are on the crystal's structure and ground state.", "Another structure of this formula, one from the Materials Project in space group Pnma, lies 9 meV per atom below the crystal."]}, "run_times": {"this_property": ["r²SCAN DFPT Γ-point phonons, permittivity and Born charges with their ground state (30 atoms, 32 k-points, further k-points of its own for the field's response): 98 s on 16 vCPUs (AMD EPYC).", "r²SCAN single point with Berry-phase polarisation, 5 runs (30 atoms, 32 k-points): 73 s to 2.5 min each on 4 vCPUs, summing to 8.6 min.", "Together these used 61 vCPU-minutes."]}}